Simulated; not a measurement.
{"formula": "NbV2Si6", "space_group": "C222", "property": "orbital make-up of the electronic states", "method": {"name": "r²SCAN, with Löwdin's projections of the states", "program": "our DFT code", "known_error": "In our tests on 61 crystals, our DFT code and VASP agreed within 0.05 eV on a centre and 1 point on a share nine times in ten, but another choice of orbitals often changes a share by 10 to 60% of itself, and typically moves a centre by 0.1 eV, or by 0.3 for an early metal's d and 0.7 for a metal's p."}, "notes": ["Our DFT code projects the states on free atoms' orbitals, made orthogonal by Löwdin's method, and our own script averages over energy, so counts and shares are approximate.", "A shell's centre is the mean energy of the middle 80% of its filled states, over all its element's atoms, and its marks are the means around their 10% and 90% points. Its count includes its share of the bonds, so a formally empty shell has one too.", "Energies are from the Fermi level, and states are counted down to −17 eV. A shell may have gaps between its marks, so its centre is a mean and needn't be a level. Weight in a distant band can pull a mark far out, and the centre too.", "Densities of states are of both spins, and are converged to about 5%, except beside narrow peaks and in dips. Those at the Fermi level are averaged over about 0.1 eV, so beside a steep edge they take in its tail.", "The rest of the states lies in shells that aren't named, such as most elements' outer s, or in no orbital, as between the atoms. Most metals' empty p shells aren't projected on, so their neighbours' counts and shares take in part of that weight."], "structure": {"cell": {"a": 4.655, "b": 7.988, "c": 6.412}, "sites": [["Nb", "2a", 0, 0, 0], ["V", "4k", 0.25, 0.25, 0.6679], ["Si", "4g", 0, 0.3382, 0], ["Si", "8l", 0.2377, 0.4164, 0.3397]], "relaxed_in": "r²SCAN", "starting_structure": "a calculated one from the Alexandria database"}, "values": {"filled_shells": {"Nb 4d": {"electrons_per_atom": 4.7, "centre_eV": -3.08, "lower_mark_eV": -7.8, "upper_mark_eV": -0.9}, "V 3d": {"electrons_per_atom": 4.2, "centre_eV": -2.04, "lower_mark_eV": -5.5, "upper_mark_eV": -0.5}, "Si 3p": {"electrons_per_atom": 2.7, "centre_eV": -4.58, "lower_mark_eV": -9.9, "upper_mark_eV": -1.6}}, "states_at_the_fermi_level_per_eV_per_atom": 0.5, "mean_states_per_eV_per_atom_in_ranges_from_the_fermi_level": {"−1.5 to 0 eV": 0.39, "−0.3 to 0 eV": 0.39, "0 to 0.3 eV": 0.45, "0 to 1.5 eV": 0.3}, "shares_at_the_fermi_level_percent": {"V 3d": 60, "Nb 4d": 19, "Si 3p": 15, "the rest": 6}, "states_at_the_fermi_level_per_eV_per_atom_of_its_element": {"Nb 4d": 0.83, "V 3d": 1.34, "Si 3p": 0.11}}, "ground_state": {"method": "r²SCAN", "program": "our DFT code", "energy_above_hull_meV_per_atom": 28, "magnetic_order": "none"}, "notes_on_the_results": {"notes": ["Within 1.5 eV of the Fermi level the density of states, per eV and atom and averaged over about 0.1 eV, is highest (0.68) at the lower end of that range. Within 1.5 eV of the Fermi level it is lowest (0.026) at +1.10 eV."]}, "run_times": {"this_property": ["Our DFT code, r²SCAN single point with density of states (9 atoms, 486 k-points, 2,560-point k-mesh for the density of states): 27 s on 16 vCPUs (AMD EPYC)."]}}